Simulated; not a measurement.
{"formula": "Ru2MnSi", "space_group": "Fm-3m", "property": "relaxed structure and ground state", "method": {"name": "RPBE", "program": "dft", "in_general": "The crystal is relaxed with density functional theory in a plane-wave PAW code, using RPBE, a GGA functional, with spin. DFT starts from a learned potential's guess (PET-MAD or PET-OMat) where that lies near the starting structure, and from the starting structure too where the guess goes far. A few collinear magnetic orders are tried wherever a moment survives, and the relaxation keeps the starting symmetry unless such an order lowers it. All this is at 0 K, for perfectly ordered crystals, without zero-point energy, spin–orbit coupling, a Hubbard U or long-range dispersion forces."}, "values": {"volume_Å3_per_atom": 13.13, "density_g_per_cm3": 9.02, "formation_energy_eV_per_atom": -0.468, "band_gap_eV": 0.0, "magnetic_order": "antiferromagnetic", "net_spin_moment_μB_per_formula_unit": 0.0, "largest_atomic_spin_moment_μB": 3.02}, "structure": {"cell": {"a": 5.944}, "sites": [["Ru", "8c", 0.25, 0.25, 0.25], ["Mn", "4a", 0, 0, 0], ["Si", "4b", 0.5, 0.5, 0.5]], "relaxed_in": "RPBE", "starting_structure": "a calculated one from the Materials Cloud three-dimensional crystals database, as copied in the data set Massive Atomic Diversity", "before_relaxation": {"space_group": "Fm-3m", "cell": {"a": 5.844}, "sites": [["Ru", "8c", 0.25, 0.25, 0.25], ["Mn", "4a", 0, 0, 0], ["Si", "4b", 0.5, 0.5, 0.5]]}}, "notes_on_the_results": {"notes": ["Relaxed Ru₂MnSi: space group Fm-3m, 4 atoms in the primitive cell, 13.13 Å³ per atom, 9.02 g/cm³", "Neighbours: Ru has 4 Mn at 2.57 Å, 4 Si at 2.57 Å and 6 Ru at 2.97 Å. Mn has 8 Ru at 2.57 Å and 6 Si at 2.97 Å. Si has 8 Ru at 2.57 Å and 6 Mn at 2.97 Å.", "Formation energy: −0.468 eV per atom, from hcp Ru (space group P6_3/mmc), α-Mn (space group I-43m, taken as ferrimagnetic, unlike the real metal) and Si (space group Fd-3m).", "Magnetism: antiferromagnetic, with no net moment. Spins are opposed in half of the Mn–Mn pairs at 4.20 Å and in all at 5.94 Å. The spins form alternating (111) layers, 3.4 Å apart. The moments within atomic spheres, whose radii are about 0.4 of each atom's shortest bond and so grow with it, are Ru ±0.08, Mn ±3.02 μB.", "This is the lowest state found from five collinear starts. On the structure relaxed from parallel spins, rougher runs with fewer k-points give the states these energies in meV per Mn, by the share of Mn–Mn pairs that are opposed: this order (half at 4.20 Å and all at 5.94 Å), −38; parallel, 0; 2/3 at 4.20 Å and none at 5.94 Å, +49; 2/3 at 4.20 Å and 1/3 at 5.94 Å, +66. With each relaxed and with the full k-points, this state lies 41 meV per Mn below parallel spins. The list leaves out the state without moments, which lies at +1187.", "Band gap (RPBE): none, so it is a metal. The density of states at the Fermi level, averaged over about 0.1 eV, is 0.60 per eV per atom."]}, "run_times": {"this_calculation": ["RPBE single point, 9 runs: from 3 s (4 atoms, 6×6×6 k-mesh, spin-polarised) to 11 s (8 atoms, 864 k-points, spin-polarised) on 4 vCPUs (AMD EPYC), summing to 55 s.", "RPBE relaxation, 2 runs (4 atoms, spin-polarised): 5 s (9×9×9 k-mesh, 5 steps) and 11 s (16×16×16 k-mesh, 4 steps) on 4 vCPUs (AMD EPYC).", "RPBE relaxation (8 atoms, 392 k-points, spin-polarised, 4 steps): 12 s on 16 vCPUs (AMD EPYC).", "RPBE single point with band energies (8 atoms, 864 k-points, bands at 213 k-points, spin-polarised): 9 s on 16 vCPUs (AMD EPYC).", "Together these used 10 vCPU-minutes."]}}